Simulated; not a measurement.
{"formula": "RbK3(TeO3)2", "space_group": "P-3", "property": "spin–orbit splittings at the band edges", "method": {"name": "r²SCAN with spin–orbit coupling", "program": "dft", "known_error": "In our tests on 11 semiconductors with no atom heavier than tellurium, r²SCAN's split-off energies were typically 5% under the measured ones (in Carrier and Wei, arXiv:cond-mat/0403409), while its gaps are usually too narrow, and its spin splittings have had only one test against measurement (Sakano et al., arXiv:1205.3005)."}, "notes": ["The bands, and so the gap, were made self-consistent with spin–orbit coupling, with no atom moved.", "The crystal has an inversion, which with time reversal keeps every level twofold, so no band's spins are split.", "Coordinates of k are in the reciprocal axes of the conventional cell.", "The remaining notes are on the crystal's structure and ground state.", "The gap in r²SCAN is typically 20 to 30% too narrow, by our tests."], "structure": {"cell": {"a": 6.36, "c": 7.241}, "sites": [["Rb", "1a", 0, 0, 0], ["K", "1b", 0, 0, 0.5], ["K", "2d", "1/3", "2/3", 0.3771], ["Te", "2d", "1/3", "2/3", 0.8433], ["O", "6g", 0.1048, 0.3838, 0.7256]], "relaxed_in": "r²SCAN", "starting_structure": "a calculated one, made by putting other elements into a structure from the Materials Project or the Crystallography Open Database and relaxing it with the learned potential PET-OMat"}, "values": {"r²SCAN_gap_without_the_coupling_eV": 3.89, "r²SCAN_gap_with_the_coupling_eV": 3.88, "valence_top_at": "A", "conduction_bottom_at": "near k = (0.67, −0.33, 0.21)", "valence_spin_splitting_meV": 0, "valence_spin_splitting_coefficient_α_eV_Å": 0, "conduction_spin_splitting_meV": 0, "conduction_spin_splitting_coefficient_α_eV_Å": 0}, "ground_state": {"method": "r²SCAN", "program": "dft", "energy_above_hull_meV_per_atom": 6, "magnetic_order": "none"}, "notes_on_the_results": {"notes": ["Without the coupling, neither edge is a threefold level that lies clear of the other bands, so no split-off energy is given."]}, "run_times": {"this_property": ["r²SCAN+SOC single point with band energies (12 atoms, 4×4×4 k-mesh, with a search for the band edges over many further k-points): 11 s on 16 vCPUs (Intel Xeon)."]}}